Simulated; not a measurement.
{"material": "amorphous SiO₂/largely crystalline HfO₂ with an oxide layer of 50% La and 50% Mo", "family": "dipole layers between amorphous silica and largely crystalline hafnia", "design": {"dopant": "La", "codopant": "Mo", "share": 50}, "added_cations_1e14_per_cm2": {"La": 3.63, "Mo": 3.63}, "method": "Learned potentials made this structure. NEP89 quenched the two films, and PET-MAD relaxed them, and then, with every mass set to 25 u, melted the middle of the stack at 5000 K, held it at 3200 K for 4.5 ps, cooled it to 1400 K in 9 ps and then to 100 K, and relaxed it. r²SCAN at 500 eV (PAW, Γ point, dipole correction) then relaxed it for up to 12 steps, towards 0.12 eV/Å. Atoms tagged 0 stayed where the potentials put them, and those tagged 2 moved as one body. The undoped stacks' and crystalline oxides' values were calculated beforehand in the DFT code, with the same PAW files. A threshold shift is the vacuum step of a blank, which is the same stack with a layer of HfO₂, less this stack's.", "check_against_measurements": "This method missed its check: for six elements, differences between mean shifts were 0.32 V off, where 0.25 was allowed and predicting no change gives 0.44. That supports a large change's direction, and not its size. The other quantities are unchecked. No measured shift was compared for Mo.", "limits": "There is no silicon channel, gate metal or fixed charge, and the layer was put at the interface by hand. The potentials have no explicit long-range electrostatics. PET-MAD's energies favour large dipoles more than r²SCAN's do, so it probably exaggerates differences between layers. The slab's free faces can set its gap. The melt's height is fixed by an assumed volume for each oxide, which the added thickness mostly repeats.", "note": "This is one small glass. Its step scatters from glass to glass by 0.6 to 1.2 V, depending on the layer, so only the mean of many is a prediction. A state's shares are as the DFT code divides it among the atoms, and another division would give other shares.", "zero_of_the_shifts": "The blank only adds HfO₂ to HfO₂, which should shift nothing, yet its vacuum step lies 0.26 ± 0.05 V from that of the stack with no layer, for an unknown cause. So the zero of these shifts is unsure by about that much, and those from the blank were mostly more negative than the measured ones.", "threshold_shift_of_all_cells_V": {"mean": -0.446, "standard_error": 0.066, "cells": 127, "mean_from_the_stack_with_no_layer": -0.179}, "r2SCAN": {"vacuum_step_hafnia_less_silica_eV": -0.423, "slab_gap_eV": 2.838, "highest_filled_state_shares": {"O": 0.95, "Si": 0.0, "Hf": 0.05, "Mo": 0.0, "La": 0.0}, "lowest_empty_state_shares": {"O": 0.38, "Si": 0.02, "Hf": 0.0, "Mo": 0.58, "La": 0.02}, "threshold_shift_V": -1.399, "largest_force_left_eV_per_angstrom": 0.111, "dopants": {"La": {"effective_coordination_number": 5.5, "oxygen_bond_angstrom": 2.446, "share_of_its_oxygens_on_Si": 0.09, "share_of_its_oxygens_on_Hf": 0.82}, "Mo": {"effective_coordination_number": 3.92, "oxygen_bond_angstrom": 1.783, "share_of_its_oxygens_on_Si": 0.22, "share_of_its_oxygens_on_Hf": 0.39}}, "Si_O_Si_bridges": 45, "oxygens_on_one_Si": 6, "O_O_bonds": 0}, "structure_from_the_learned_potentials": {"cell_angstrom": [10.5, 10.5, 30.0], "elements": "O O Si O O O O O O Si Si Si Si O O Si O Si O O O Si Si O O Si O O Si O O O O Si O Si Si O O Si O O O O O O O O Si O O O Si O O O O Si Si Si Si O Si Si O O O O O Si O O Hf O O Hf O Hf Hf O O O Hf Hf O O Hf O Hf O Hf O O O Hf O Hf O O O O O Hf O O O O O O O O O O O O O O O O Hf O O Hf Hf O O O Hf O O Hf Hf O O O Hf O O Hf Hf O Hf Hf Hf O O O O O O Mo O O O La La Mo O O O O O Mo La La O Mo O O O", "tags": "11001001010010001110111011101010100111100110100101100101011000010011101021212121212121112222221211111221222211121111211111121122221122221221212211111111111111111111111111", "positions_angstrom": [[0.87, 4.178, 11.151], [4.506, 8.458, 9.826], [0.344, 5.976, 6.122], [9.718, 9.804, 5.31], [3.174, 4.256, 9.765], [4.152, 6.838, 7.808], [7.251, 0.693, 5.194], [8.706, 4.327, 11.18], [0.529, 8.757, 7.429], [7.188, 10.207, 11.282], [0.458, 9.596, 8.801], [3.5, 6.407, 6.381], [5.659, 5.753, 11.636], [6.832, 5.11, 6.672], [0.654, 3.058, 7.853], [5.507, 4.121, 6.54], [6.97, 10.363, 9.688], [9.577, 8.36, 11.036], [7.873, 5.621, 9.046], [6.113, 8.684, 7.814], [1.936, 2.074, 10.069], [4.759, 3.939, 9.565], [8.323, 5.756, 10.585], [4.323, 5.068, 5.924], [0.398, 8.54, 11.931], [1.685, 9.456, 11.53], [3.113, 3.19, 12.222], [5.189, 3.599, 8.048], [0.645, 2.053, 9.099], [5.562, 2.706, 5.668], [7.184, 6.287, 11.625], [8.28, 10.356, 7.398], [7.717, 0.936, 12.13], [6.818, 10.139, 8.081], [4.544, 0.043, 5.278], [2.286, 3.449, 10.856], [5.714, 1.16, 14.721], [5.764, 9.543, 11.89], [9.645, 9.188, 9.64], [5.759, 1.071, 5.831], [3.595, 9.379, 7.428], [4.874, 7.083, 12.123], [5.16, 2.792, 10.706], [9.48, 6.137, 7.051], [2.941, 6.187, 16.416], [8.721, 3.647, 7.402], [3.735, 7.748, 5.419], [1.68, 9.443, 9.896], [0.486, 8.895, 5.794], [9.841, 2.329, 10.009], [9.522, 6.798, 10.686], [1.92, 6.02, 6.599], [4.563, 8.34, 8.232], [5.366, 4.525, 12.651], [1.916, 9.595, 5.35], [5.415, 5.322, 10.106], [0.292, 7.362, 5.225], [4.562, 8.527, 11.417], [4.736, 3.048, 12.298], [8.717, 0.44, 5.926], [3.476, 9.358, 5.8], [0.119, 4.393, 5.643], [10.071, 3.192, 6.637], [9.959, 3.358, 11.244], [9.642, 1.796, 5.924], [0.574, 0.648, 8.425], [3.124, 8.886, 11.981], [1.535, 0.277, 12.456], [5.13, 1.973, 13.429], [8.234, 5.179, 7.539], [8.19, 8.921, 11.69], [5.866, 0.78, 7.428], [6.583, 5.947, 23.279], [0.633, 0.15, 16.075], [4.834, 7.061, 22.988], [1.362, 9.224, 17.408], [6.582, 4.574, 24.751], [6.016, 2.67, 17.969], [1.336, 3.284, 24.379], [6.511, 6.14, 21.179], [3.085, 4.575, 24.75], [5.491, 8.753, 20.133], [8.335, 8.534, 24.375], [2.741, 2.126, 18.778], [1.337, 9.789, 22.792], [7.495, 3.486, 16.952], [8.334, 4.862, 18.076], [2.952, 0.379, 21.072], [3.083, 5.947, 23.277], [3.084, 9.824, 24.751], [10.084, 0.701, 23.275], [10.084, 4.577, 24.752], [3.085, 2.134, 24.806], [6.585, 7.384, 24.804], [0.085, 7.218, 19.461], [1.336, 4.538, 22.795], [8.508, 8.319, 17.156], [6.651, 8.976, 17.576], [5.3, 1.561, 16.274], [1.715, 2.827, 20.245], [6.579, 0.753, 21.198], [8.333, 4.539, 22.796], [8.335, 3.283, 24.379], [9.456, 3.543, 19.115], [10.084, 2.136, 24.803], [3.084, 7.383, 24.802], [4.834, 1.812, 22.989], [10.084, 7.386, 24.803], [8.195, 6.314, 16.351], [10.048, 8.612, 20.8], [2.833, 1.019, 14.783], [8.333, 9.788, 22.791], [9.844, 0.054, 13.751], [10.06, 0.878, 21.126], [8.606, 6.897, 18.926], [1.637, 8.558, 19.345], [8.334, 7.063, 22.988], [2.003, 3.249, 17.334], [5.041, 4.356, 16.565], [4.882, 10.456, 20.563], [1.319, 5.588, 18.884], [9.661, 9.658, 18.103], [5.078, 9.998, 16.998], [6.584, 0.698, 23.278], [10.346, 5.855, 21.059], [6.769, 4.152, 19.384], [10.084, 9.827, 24.745], [1.336, 8.534, 24.375], [4.834, 9.785, 22.794], [1.336, 1.815, 22.988], [1.001, 10.102, 20.608], [1.459, 4.683, 20.69], [4.835, 4.536, 22.793], [6.585, 2.134, 24.805], [6.585, 9.825, 24.75], [4.835, 8.531, 24.377], [8.376, 9.044, 15.387], [8.334, 1.814, 22.987], [3.084, 0.698, 23.279], [1.281, 5.056, 16.906], [1.334, 7.064, 22.986], [5.08, 5.143, 20.263], [10.083, 5.949, 23.279], [4.835, 3.283, 24.377], [4.379, 3.373, 19.256], [0.64, 5.377, 14.901], [2.006, 8.907, 14.653], [3.349, 9.152, 17.108], [8.503, 4.198, 14.214], [7.422, 1.485, 18.665], [4.664, 6.026, 16.78], [4.989, 6.275, 18.557], [4.567, 0.798, 18.64], [5.513, 7.04, 15.628], [9.592, 1.567, 17.551], [7.622, 8.296, 20.774], [8.959, 1.538, 13.798], [7.321, 1.376, 14.675], [9.961, 2.539, 12.611], [1.404, 0.547, 18.675], [5.45, 10.053, 14.893], [9.882, 4.543, 16.812], [9.321, 5.501, 14.954], [8.215, 2.54, 20.711], [7.03, 8.172, 14.002], [3.199, 5.591, 21.062], [1.513, 0.014, 14.403], [8.998, 6.823, 13.829], [0.305, 7.453, 17.278], [9.721, 2.148, 15.237]]}, "structure_after_r2SCAN": {"cell_angstrom": [10.5, 10.5, 30.0], "elements": "O O Si O O O O O O Si Si Si Si O O Si O Si O O O Si Si O O Si O O Si O O O O Si O Si Si O O Si O O O O O O O O Si O O O Si O O O O Si Si Si Si O Si Si O O O O O Si O O Hf O O Hf O Hf Hf O O O Hf Hf O O Hf O Hf O Hf O O O Hf O Hf O O O O O Hf O O O O O O O O O O O O O O O O Hf O O Hf Hf O O O Hf O O Hf Hf O O O Hf O O Hf Hf O Hf Hf Hf O O O O O O Mo O O O La La Mo O O O O O Mo La La O Mo O O O", "tags": "11001001010010001110111011101010100111100110100101100101011000010011101021212121212121112222221211111221222211121111211111121122221122221221212211111111111111111111111111", "positions_angstrom": [[0.761, 4.232, 11.057], [4.469, 8.492, 9.815], [0.344, 5.976, 6.122], [9.718, 9.804, 5.31], [3.085, 4.294, 9.667], [4.152, 6.838, 7.808], [7.251, 0.693, 5.194], [8.599, 4.353, 11.093], [0.529, 8.757, 7.429], [7.143, 10.246, 11.279], [0.458, 9.596, 8.801], [3.5, 6.407, 6.381], [5.568, 5.814, 11.58], [6.832, 5.11, 6.672], [0.654, 3.058, 7.853], [5.507, 4.121, 6.54], [6.945, 10.382, 9.68], [9.536, 8.402, 11.056], [7.838, 5.684, 9.01], [6.113, 8.684, 7.814], [1.896, 2.112, 10.074], [4.678, 3.976, 9.532], [8.254, 5.813, 10.561], [4.323, 5.068, 5.924], [0.372, 8.571, 11.928], [1.629, 9.524, 11.519], [3.012, 3.361, 12.182], [5.189, 3.599, 8.048], [0.612, 2.053, 9.105], [5.562, 2.706, 5.668], [7.086, 6.355, 11.552], [8.28, 10.356, 7.398], [7.598, 1.03, 12.087], [6.818, 10.139, 8.081], [4.544, 0.043, 5.278], [2.199, 3.532, 10.798], [5.517, 1.244, 14.69], [5.722, 9.576, 11.883], [9.639, 9.193, 9.633], [5.759, 1.071, 5.831], [3.595, 9.379, 7.428], [4.772, 7.134, 12.089], [5.051, 2.848, 10.685], [9.48, 6.137, 7.051], [2.411, 6.42, 16.384], [8.721, 3.647, 7.402], [3.735, 7.748, 5.419], [1.675, 9.431, 9.883], [0.486, 8.895, 5.794], [9.788, 2.321, 9.99], [9.462, 6.836, 10.714], [1.92, 6.02, 6.599], [4.563, 8.34, 8.232], [5.3, 4.598, 12.609], [1.916, 9.595, 5.35], [5.311, 5.375, 10.057], [0.292, 7.362, 5.225], [4.499, 8.597, 11.403], [4.624, 3.14, 12.265], [8.717, 0.44, 5.926], [3.476, 9.358, 5.8], [0.119, 4.393, 5.643], [10.071, 3.192, 6.637], [9.862, 3.396, 11.196], [9.642, 1.796, 5.924], [0.574, 0.648, 8.425], [3.094, 9.032, 11.982], [1.378, 0.388, 12.342], [4.972, 2.04, 13.373], [8.234, 5.179, 7.539], [8.16, 9.0, 11.69], [5.866, 0.78, 7.428], [6.008, 6.172, 23.159], [0.444, 0.304, 15.973], [4.26, 7.286, 22.868], [1.028, 9.443, 17.39], [6.007, 4.799, 24.631], [5.596, 2.922, 17.853], [0.761, 3.508, 24.259], [5.954, 6.35, 21.073], [2.51, 4.799, 24.63], [4.94, 8.941, 20.028], [7.76, 8.759, 24.254], [2.334, 2.262, 18.78], [0.762, 10.014, 22.672], [7.03, 3.786, 16.831], [7.876, 5.11, 17.998], [2.408, 0.634, 20.952], [2.508, 6.172, 23.156], [2.509, 10.049, 24.631], [9.509, 0.926, 23.155], [9.509, 4.802, 24.631], [2.51, 2.358, 24.685], [6.01, 7.608, 24.684], [-0.355, 7.416, 19.378], [0.761, 4.763, 22.675], [8.211, 8.565, 17.064], [6.365, 9.22, 17.61], [5.04, 1.704, 16.2], [1.246, 3.003, 20.175], [6.008, 0.986, 21.074], [7.758, 4.764, 22.676], [7.76, 3.508, 24.258], [9.026, 3.83, 19.066], [9.51, 2.36, 24.683], [2.508, 7.608, 24.681], [4.26, 2.037, 22.868], [9.51, 7.611, 24.682], [7.817, 6.557, 16.154], [9.513, 8.829, 20.658], [2.635, 1.211, 14.67], [7.758, 10.013, 22.671], [9.688, 0.184, 13.705], [9.514, 1.114, 21.0], [8.167, 7.121, 18.788], [1.189, 8.751, 19.333], [7.759, 7.288, 22.867], [1.559, 3.286, 17.268], [4.534, 4.621, 16.545], [4.338, 10.632, 20.491], [0.833, 5.756, 18.759], [9.254, 9.999, 17.985], [4.752, 10.143, 16.972], [6.009, 0.923, 23.158], [9.805, 6.076, 20.948], [6.298, 4.42, 19.264], [9.509, 10.052, 24.624], [0.76, 8.758, 24.255], [4.259, 10.01, 22.674], [0.761, 2.04, 22.868], [0.452, 10.318, 20.516], [0.88, 4.843, 20.572], [4.26, 4.761, 22.673], [6.01, 2.358, 24.684], [6.01, 10.049, 24.63], [4.26, 8.756, 24.257], [8.025, 9.255, 15.284], [7.759, 2.039, 22.867], [2.509, 0.923, 23.159], [0.906, 5.085, 16.824], [0.759, 7.288, 22.866], [4.51, 5.315, 20.23], [9.508, 6.174, 23.159], [4.26, 3.507, 24.257], [3.931, 3.554, 19.204], [0.319, 5.386, 14.834], [1.898, 9.083, 14.49], [3.007, 9.297, 17.093], [8.174, 4.348, 14.119], [7.017, 1.76, 18.555], [4.131, 6.286, 16.79], [4.381, 6.496, 18.566], [4.13, 0.98, 18.555], [5.064, 7.343, 15.744], [9.248, 1.799, 17.49], [7.092, 8.484, 20.591], [8.763, 1.64, 13.748], [7.128, 1.434, 14.644], [9.824, 2.648, 12.6], [0.973, 0.726, 18.61], [5.199, 10.154, 14.884], [9.465, 4.783, 16.762], [9.009, 5.636, 14.865], [7.693, 2.778, 20.597], [6.719, 8.166, 14.049], [2.61, 5.776, 20.956], [1.337, 0.172, 14.313], [8.786, 6.967, 13.73], [-0.172, 7.779, 17.226], [9.488, 2.314, 15.182]]}, "run_times": ["melt and quench of 2 cells with the learned potential PET-MAD, 64 runs (170 atoms): 2,538 to 6,444 s each on 4 vCPUs (AMD EPYC, Intel Xeon).", "r²SCAN relaxation, 128 runs (170 atoms): 143 to 1,009 s each on 16 vCPUs (AMD EPYC, Intel Xeon).", "HSE06 single point, 4 runs (170 atoms): 505 to 1,265 s each on 16 vCPUs (AMD EPYC, Intel Xeon)."]}